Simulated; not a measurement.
{"formula": "Li4Sr3Ge2N6", "space_group": "C2/m", "property": "spin–orbit splittings at the band edges", "method": {"name": "r²SCAN with spin–orbit coupling", "program": "dft", "known_error": "In our tests on 11 semiconductors with no atom heavier than tellurium, r²SCAN's split-off energies were typically 5% under the measured ones (in Carrier and Wei, arXiv:cond-mat/0403409), while its gaps are usually too narrow, and its spin splittings have had only one test against measurement (Sakano et al., arXiv:1205.3005)."}, "notes": ["The bands, and so the gap, were made self-consistent with spin–orbit coupling, with no atom moved.", "The crystal has an inversion, which with time reversal keeps every level twofold, so no band's spins are split.", "Coordinates of k are in the reciprocal axes of the conventional cell.", "The remaining notes are on the crystal's structure and ground state.", "The gap in r²SCAN is typically 20 to 30% too narrow, by our tests."], "structure": {"cell": {"a": 6.142, "b": 9.992, "c": 6.307, "beta": 91.37}, "sites": [["Li", "8j", 0.1371, 0.3206, 0.8811], ["Sr", "2a", 0, 0, 0], ["Sr", "4h", 0, 0.1901, 0.5], ["Ge", "4i", 0.3881, 0, 0.6792], ["N", "4i", 0.3013, 0, 0.3695], ["N", "8j", 0.2038, 0.3441, 0.1982]], "relaxed_in": "r²SCAN", "starting_structure": "a measured one from the Crystallography Open Database"}, "values": {"r²SCAN_gap_without_the_coupling_eV": 2.71, "r²SCAN_gap_with_the_coupling_eV": 2.7, "valence_top_at": "near k = (0.19, 1, 0.31)", "conduction_bottom_at": "Γ", "valence_spin_splitting_meV": 0, "valence_spin_splitting_coefficient_α_eV_Å": 0, "conduction_spin_splitting_meV": 0, "conduction_spin_splitting_coefficient_α_eV_Å": 0}, "ground_state": {"method": "r²SCAN", "program": "dft", "energy_above_hull_meV_per_atom": 0, "magnetic_order": "none"}, "notes_on_the_results": {"notes": ["Without the coupling, neither edge is a threefold level that lies clear of the other bands, so no split-off energy is given."]}, "run_times": {"this_property": ["r²SCAN+SOC single point with band energies (15 atoms, 48 k-points, with a search for the band edges): 4.0 min on 16 vCPUs (AMD EPYC)."]}}